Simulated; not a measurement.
{"formula": "Li4Ta3NbO12", "space_group": "R3", "property": "point defect", "of": {"defect": "W on Nb's site"}, "method": {"name": "DD-RSH-CAM supercell at one k-point, with the atoms held where r²SCAN left them after a search in PBEsol, and corrected for its size", "program": "VASP 6.6.1, with our DFT code for the band gap and the permittivities, and pydefect 0.10.1 for the correction", "known_error": "Seventeen donors' levels were 0.19 eV from measured ones on average, but the six deeper than 0.1 eV were 0.4 off and the worst 1.7."}, "notes": ["Charges from +1 to −3 were calculated, in a supercell of 80 atoms whose images lie 10.3 Å apart. There, at one mean-value k-point, away from Γ, VASP relaxed 15 defect structures with PBEsol, and then, with r²SCAN, the best at each charge that the defect held. A relaxation stops, often at its first step in the second functional, once it is predicted to gain under 4 meV more in the first or 8 meV in the second, and that gain is counted. One that runs out of steps may have up to 50 meV left. The size correction (after Kumagai and Oba) uses a static permittivity of 32 to 41 by axis.", "Where W has a partly filled d or f shell, its levels are less sure, since its structures and spins are r²SCAN's, and a hybrid too can misplace such a shell.", "Each charge's spin was chosen in PBEsol, at a k-point that splits degenerate levels, so a higher one may be the true one. Only the nearest neighbours are listed, so longer bonds may be left out.", "The remaining notes are on the crystal's structure and ground state.", "In a wide-gap oxide of Ti, V, Nb, Ta, Mo or W, the gap in r²SCAN is typically 0 to 15% below the measured edge of absorption, by our tests."], "caution": "Some of these results are doubtful; see the notes after them.", "structure": {"cell": {"a": 5.136, "c": 27.638}, "sites": [["Li", "3a", 0, 0, 0], ["Li", "3a", 0, 0, 0.2489], ["Li", "3a", 0, 0, 0.4987], ["Li", "3a", 0, 0, 0.7482], ["Ta", "3a", 0, 0, 0.1405], ["Ta", "3a", 0, 0, 0.3905], ["Ta", "3a", 0, 0, 0.8904], ["Nb", "3a", 0, 0, 0.6402], ["O", "9b", 0.0459, 0.7025, 0.3567], ["O", "9b", 0.0469, 0.3439, 0.1067], ["O", "9b", 0.0469, 0.3436, 0.6066], ["O", "9b", 0.0471, 0.703, 0.8567]], "relaxed_in": "r²SCAN", "starting_structure": "an ordered model of a disordered alloy, made by putting other elements into a structure from the Materials Project or the Crystallography Open Database and relaxing it with the learned potential PET-OMat"}, "values": {"host_band_gap_eV": 6.34, "stable_charges": [1, 0, -1], "transition_levels": [{"charges": "+1/0", "above_valence_band_eV": 4.54, "below_conduction_band_eV": 1.8}, {"charges": "0/-1", "above_valence_band_eV": 4.95, "below_conduction_band_eV": 1.4}]}, "ground_state": {"method": "r²SCAN", "program": "our DFT code", "energy_above_hull_meV_per_atom": 1, "magnetic_order": "none"}, "notes_on_the_results": {"notes": ["VASP then ran DD-RSH-CAM on three of the defect's structures and on the perfect cell, with the atoms held. Those are the states that were stable in r²SCAN or might become so, and the hybrid hasn't tested any other charge. The valence-band top is the perfect cell's highest level, moved by r²SCAN's step from its k-point to the true top, and the gap of 6.3 eV is DD-RSH-CAM's by our DFT code. These values leave out spin–orbit coupling, which narrows the ground state's gap by 0.08 eV. DD-RSH-CAM's share of exact exchange falls from 100% at short range to 21% at long range, which is the inverse of the crystal's electronic permittivity, and is half way between at 0.3 Å. Where a band edge is made of d levels whose shell isn't full, DD-RSH-CAM's gap can be far too wide: by 1 to 3 eV in the monoxides from MnO to NiO (Liu et al., 2020, J. Phys.: Condens. Matter 32, 015502). In our tests it is 0.7 eV too wide in TiO₂, whose shell is empty, and in LiCoO₂, whose cobalt has no moment, it is 6.5 eV where HSE06 gives 4.2.", "As the Fermi level rises through the gap, the defect's charge goes from +1 to 0, then −1. (+1/0) lies 4.54 eV above the valence-band top and 1.80 eV below the conduction-band bottom. (0/−1) lies 4.95 eV above the valence-band top and 1.40 eV below the conduction-band bottom.", "Counting from the valence-band top, the study from r²SCAN's energies, in HSE06's gap of 5.2 eV, has (+1/0) at 4.18 eV; (0/−1) at 4.44 eV. That puts (+1/0) 1.01 eV and (0/−1) 0.74 eV below HSE06's conduction-band bottom.", "At a charge of +1, it has 6 O at 1.83 to 2.02 Å, where Nb had 6 O at 1.90 to 2.09 Å. At a charge of 0, with one unpaired electron and 81% of the atoms' spin on one W, it has 6 O at 1.85 to 2.02 Å, where Nb had 6 O at 1.90 to 2.09 Å. At a charge of −1, with two unpaired electrons and 85% of the atoms' spin on one W, it has 6 O at 1.95 to 2.04 Å, where Nb had 6 O at 1.90 to 2.09 Å.", "At a charge of −1, DD-RSH-CAM leaves a force of 1.4 eV/Å, net of any in the perfect cell, on an atom, so that state might gain up to some tenths of an eV by relaxing.", "In the study in r²SCAN, the last electron at a charge of −1 is bound hardly more deeply, if at all, than one that traps itself in the perfect crystal, which gains 0.65 eV with its self-interaction avoided. So it may belong or pass to the host, and that charge may not be stable."]}, "run_times": {"this_property": ["Our DFT code, r²SCAN DFPT permittivity and Born charges with their ground state (20 atoms, 49 k-points, 49-point k-mesh for the density and further k-points of its own for the field's response): 16 s on 16 vCPUs (AMD EPYC).", "Our DFT code, RPA@r²SCAN dielectric matrix at one q-point with its ground state (20 atoms, 4 k-points, 878 empty bands, 150 eV screening cutoff): 14 s on 16 vCPUs (AMD EPYC).", "Our DFT code, DD-RSH-CAM single point (20 atoms, 32 k-points): 37 s on 16 vCPUs (AMD EPYC).", "Our DFT code, DD-RSH-CAM's screened stand-in single point with band energies (20 atoms, 32 k-points, bands at 4 k-points): 70 s on 16 vCPUs (AMD EPYC).", "Our DFT code, r²SCAN single point (20 atoms, 49 k-points): 9 s on 4 vCPUs (AMD EPYC).", "Our DFT code, HSE06 single point with band energies (20 atoms, 32 k-points, bands at 4 k-points): 54 s on 16 vCPUs (AMD EPYC).", "Our DFT code, r²SCAN single point with band energies (20 atoms, 108 k-points, bands at 4 k-points): 15 s on 4 vCPUs (AMD EPYC).", "Our DFT code, r²SCAN DFPT Γ-point phonons, permittivity and Born charges with their ground state (20 atoms, 49 k-points, 49-point k-mesh for the density and further k-points of its own for the field's response): 32 s on 16 vCPUs (AMD EPYC).", "pydefect, finite-size charge corrections, 17 runs: 2 to 3 s each on 4 vCPUs, summing to 38 s.", "Its runs, timed or not, include those on the perfect crystal, and the semilocal search for the defect's structures."]}}